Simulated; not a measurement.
{"formula": "CsBaAs", "space_group": "Pnma", "property": "band gap", "method": {"name": "HSE06, without phonons or spin–orbit coupling, but for the values that name the coupling", "program": "dft", "known_error": "In our tests on 150 semiconductors to which it gave 1 to 4 eV, HSE06 missed the measured gap by 0.3 eV on average, and was up to about 1 eV too narrow in ionic ones."}, "values": {"band_gap_eV": 1.82, "gap_type": "direct", "valence_top_at": "Γ", "conduction_bottom_at": "Γ", "least_direct_gap_eV": 1.82, "band_gap_with_spin_orbit_eV": 1.82}, "structure": {"cell": {"a": 9.326, "b": 5.536, "c": 9.364}, "sites": [["Cs", "4c", 0.0109, 0.25, 0.1673], ["Ba", "4c", 0.1533, 0.25, 0.585], ["As", "4c", 0.303, 0.25, 0.8993]], "relaxed_in": "r²SCAN+rVV10", "starting_structure": "a calculated one from the Open Quantum Materials Database"}, "ground_state": {"method": "r²SCAN+rVV10", "program": "dft", "energy_above_hull_meV_per_atom": 0, "band_gap_eV": 1.55, "magnetic_order": "none"}, "notes_on_the_results": {"notes": ["Spin–orbit coupling doesn't change the gap in r²SCAN on this structure, and so is taken not to change HSE06's."]}, "run_times": {"this_property": ["HSE06 single point with band energies (12 atoms, 36 k-points, bands at 7 k-points): 20 s on 32 vCPUs (AMD EPYC).", "r²SCAN single point, 2 runs (12 atoms): 12 s (24 k-points) and 23 s (90 k-points) on 4 vCPUs (AMD EPYC).", "r²SCAN single point with band energies, 2 runs (12 atoms, 24 k-points): 14 s (bands at 4 k-points) and 15 s (bands at 35 k-points) on 4 vCPUs (AMD EPYC).", "r²SCAN+SOC single point with band energies (12 atoms, 24 k-points, with a search for the band edges over many further k-points): 20 s on 16 vCPUs (AMD EPYC).", "Together these used 20 vCPU-minutes.", "Of these, the runs added for a study of the band edges with spin–orbit coupling (methods run: r²SCAN, r²SCAN+SOC) used 9.6 vCPU-minutes.", "A calculation may also rest on runs that weren't added for it."]}}